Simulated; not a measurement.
{"formula": "ScMgGaSn", "space_group": "Pmmm", "property": "Mössbauer parameters", "of": {"nucleus": "119Sn"}, "method": {"name": "r²SCAN", "program": "dft", "known_error": "In our tests its isomer shifts missed 27 measured ones by 0.12 mm/s on average, and its splittings were typically a quarter off, and too large for tin(II)."}, "notes": ["The parameters are for atoms at rest. Velocities are for the γ ray of 23.87 keV. The splitting has the sign of eQVzz, for the excited level's tabulated quadrupole moment Q of −132 mb (Stone, IAEA, INDC(NDS)-0833, 2021).", "The isomer shift is against CaSnO₃ or SnO₂, from the density at the nucleus by a straight line that is fitted to the measured shifts of 27 sites. How well it ranks similar crystals hasn't been tested.", "Spin–orbit coupling is left out, which can move the gradients at and beside Sn. In our tests it moved some heavy elements' by next to nothing, and Bi's in Bi₂Se₃ by over half.", "Where the asymmetry is near 1, the signs and Vzz's axis say little."], "values": {"sites": {"Sn": {"isomer_shift_mm_per_s": 1.95, "quadrupole_splitting_mm_per_s": -1.32, "Vzz_1e21_V_per_m2": 13.9, "asymmetry": 0.95, "Vzz_axis": "along b"}}}, "structure": {"cell": {"a": 4.171, "b": 4.385, "c": 4.43}, "sites": [["Sc", "1a", 0, 0, 0], ["Mg", "1g", 0, 0.5, 0.5], ["Ga", "1f", 0.5, 0.5, 0], ["Sn", "1d", 0.5, 0, 0.5]], "relaxed_in": "r²SCAN", "starting_structure": "a calculated one from the Alexandria database"}, "ground_state": {"method": "r²SCAN", "program": "dft", "energy_above_hull_meV_per_atom": 72, "magnetic_order": "none"}, "notes_on_the_results": {"notes": ["By Löwdin's projections, Sn's valence shell holds 1.45 s and 3.23 p electrons, of which the p orbital along the axis of Vzz holds 0.97 electrons, and the two across it 1.13 each on average. These counts move charge from anions to cations, so they compare only between sites with like neighbours, and to about 0.03 electron. In our tests an imbalance of under 0.2 electron followed the gradient poorly. In a few test crystals an s electron was worth about +3.6 mm/s of shift, and a p electron −0.4."]}, "run_times": {"this_property": ["r²SCAN single point with electric field gradients, 2 runs (4 atoms): 12 s (4,732 k-points) and 18 s (12,312 k-points) on 16 vCPUs (AMD EPYC).", "r²SCAN single point (4 atoms, 2,640 k-points): 31 s on 4 vCPUs (AMD EPYC).", "Together these used 10 vCPU-minutes."]}}